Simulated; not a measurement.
{"formula": "Zr2Ni", "space_group": "I4/mcm", "property": "relaxed structure and ground state", "method": {"name": "r²SCAN", "program": "ABINIT 10.8.3", "in_general": "The crystal is relaxed with density functional theory in ABINIT, a plane-wave PAW code, using r²SCAN, a meta-GGA functional, with spin. DFT starts from a learned potential's guess (PET-MAD or PET-OMat) where that lies near the starting structure, and from the starting structure too where the guess goes far. A few collinear magnetic orders are tried wherever a moment survives, and the relaxation keeps the starting symmetry unless such an order lowers it. All this is at 0 K, for perfectly ordered crystals, without zero-point energy, spin–orbit coupling, a Hubbard U or long-range dispersion forces. ABINIT's PAW files are the JTH set, which was made with PBE."}, "values": {"volume_Å3_per_atom": 18.32, "density_g_per_cm3": 7.29, "formation_energy_eV_per_atom": -0.311, "band_gap_eV": 0.0, "magnetic_order": "none"}, "structure": {"cell": {"a": 6.475, "c": 5.242}, "sites": [["Zr", "8h", 0.1639, 0.6639, 0], ["Ni", "4a", 0, 0, 0.25]], "relaxed_in": "r²SCAN", "starting_structure": "a measured one from the Crystallography Open Database", "before_relaxation": {"space_group": "I4/mcm", "cell": {"a": 6.487, "c": 5.266}, "sites": [["Zr", "8h", 0.1641, 0.6641, 0], ["Ni", "4a", 0, 0, 0.25]]}}, "measured": ["Measured at an unlisted temperature: a = 6.487 Å and c = 5.266 Å (Zeitschrift für Physikalische Chemie (Frankfurt Am Main) 163, 219, 1989; COD 1539772). The relaxed volume is 0.8% smaller. In the measured cell, the relaxed fractional coordinates put every atom within 0.01 Å of its measured place."], "notes_on_the_results": {"notes": ["Relaxed Zr₂Ni: space group I4/mcm, 6 atoms in the primitive cell, 18.32 Å³ per atom, 7.29 g/cm³", "Neighbours: Zr has 4 Ni at 2.75 Å and 11 Zr at 3.00 to 3.42 Å. Ni has 2 Ni at 2.62 Å and 8 Zr at 2.75 Å.", "Formation energy: −0.311 eV per atom, from ω-Zr (space group P6/mmm, lower in r²SCAN than its usual form) and ferromagnetic fcc Ni (space group Fm-3m).", "Magnetism: no moments. No lower state came from starting with parallel or opposed spins.", "Band gap (r²SCAN): none, so it is a metal. The density of states at the Fermi level, averaged over about 0.1 eV, is 0.94 per eV per atom."]}, "run_times": {"this_calculation": ["ABINIT, r²SCAN single point, 16 runs: from 91 s (6 atoms, 6×6×6 k-mesh, light settings) to 19 min (12 atoms, 108 k-points, spin-polarised, light settings) on 16 vCPUs, summing to 2.0 h.", "The learned potential PET-OMat, finite-difference Hessian to precondition DFT's relaxation (6 atoms): 9 s on 4 vCPUs (AMD EPYC).", "ABINIT, r²SCAN relaxation (6 atoms, 192 k-points, 2 steps): 3.1 min on 16 vCPUs (AMD EPYC).", "ABINIT, r²SCAN single point with band energies (6 atoms, 8×8×8 k-mesh, bands at 106 k-points): 4.1 min on 16 vCPUs (AMD EPYC).", "Together these used 34 vCPU-hours."]}}